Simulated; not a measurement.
{"formula": "Pd2CuGa", "space_group": "P4/mmm", "property": "optical response and colour of a metal", "method": {"name": "r²SCAN", "program": "dft", "known_error": "In our tests on 21 metals, its reflectance near 633 nm missed the measured one by 4 percentage points in the median, but by 19 to 28 in copper, TiN and AuAl₂, and in an earlier test by 38 in VN."}, "notes": ["The spectrum is that of independent particles, without local fields or spin–orbit coupling. The free electrons' damping isn't calculated, but taken as 0.1 eV. The transitions between bands are smeared by 0.1 eV, and their lifetimes, which would smooth peaks and dips, are left out.", "A reflectance is a flat surface's at normal incidence, and the colour is that of its mirror reflection in daylight. They and ε are means over polarisations. The film is free-standing and has that mean ε, and the sunlight is AM1.5G. The sphere is far smaller than the wavelength, and a value for a range is a mean over photon energy.", "r²SCAN puts the filled d bands of Cu too high, so any transitions from them begin too low, in a true metal by some tenths of an eV.", "The lowest plasmon is taken as the first energy at which ε₁ rises through zero with an ε₂ under 2, or under 5 if that zero is sharp."], "caution": "The crystal's structure or ground state is in some doubt; see the notes after the results.", "values": {"unscreened_plasma_energy_of_free_electrons_eV": 4.59, "least_unscreened_plasma_energy_over_polarisations_eV": 3.95, "polarisation_of_plasmon_and_onset": "along c", "lowest_plasmon_eV": null, "interband_onset_eV": null, "reflectance_percent": {"450 nm": 55, "550 nm": 61, "633 nm": 62, "650 nm": 63}, "permittivity_at_633_nm": {"ε1": -7.2, "ε2": 19}, "interband_ε2": {"0.5 eV": 50, "0.75 eV": 74, "1 eV": 65, "1.25 eV": 38, "1.5 eV": 25, "2 eV": 19, "3 eV": 12, "5 eV": 6.3}, "plasmonic_quality_−ε1/ε2_at_633_nm": 0.37, "colour_CIELAB": {"L*": 82, "a*": 0, "b*": 5, "C*": 5}, "sunlight_absorbed_by_an_opaque_piece_percent": 35, "daylight_through_a_10_nm_film_percent": 25, "width_of_hyperbolic_range_eV": 0.0, "absorption_of_a_small_sphere_in_water_um2_per_um3": {"400 to 700 nm": 18, "700 to 1350 nm": 4.0}, "mean_interband_ε2_from_800_to_2500_nm": 52}, "structure": {"cell": {"a": 3.98, "c": 3.472}, "sites": [["Pd", "2e", 0, 0.5, 0.5], ["Cu", "1a", 0, 0, 0], ["Ga", "1c", 0.5, 0.5, 0]], "relaxed_in": "r²SCAN", "starting_structure": "a calculated one from the Alexandria database"}, "ground_state": {"method": "r²SCAN", "program": "dft", "energy_above_hull_meV_per_atom": 17, "magnetic_order": "none"}, "notes_on_the_results": {"notes": ["The free electrons' plasma energy is 4.59 eV (3.9 across c and 5.7 along c). The plasmon is given for light polarised along c, where the crystal conducts best. That polarisation's ε₁ first rises through zero at 0.66 eV, but with an ε₂ of 97 that is too damped to count as a plasmon. That polarisation has no plasmon up to 24 eV.", "Up to 8 eV, the mean ε₂ of the transitions between bands has a local peak of 76 at 0.8 eV. For light polarised along c, the ε₂ of the transitions between bands is already over 1 at 0.3 eV, the lowest energy that is looked at, so no onset is given.", "At 633 nm, by axis, ε is −3.2 + 21i across c and −15 + 16i along c. Depending on the polarisation, it reflects 57% across c and 72% along c, a contrast of 15 points.", "The absorption of a small sphere of it in water has no strong, clear peak between 0.5 and 5 eV, but rises to 60 μm² per μm³ by 5 eV. The sphere's plasmon needs ε₁ near −3.5 and a small ε₂.", "From 5.29 eV to 6.97 eV, ε₁ is negative for one polarisation and positive for another, and that is the widest of several such stretches. But to count as hyperbolic it has to be larger in size than ε₂ in both, and no such range is 0.05 eV wide. Within that stretch it comes nearest at 6.08 eV, where ε is 0.37 + 5.4i across c and −1.0 + 5.7i along c.", "The remaining notes are on the crystal's structure and ground state.", "The crystal lies 17 meV per atom above another structure of this formula, one from OQMD in space group I4/mmm."]}, "run_times": {"this_property": ["r²SCAN single point with independent-particle optics (4 atoms, 1,024 k-points, 64 bands, k·p interpolation between the k-points): 38 s on 4 vCPUs (AMD EPYC)."]}}